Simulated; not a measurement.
{"material": "Ni3Sn", "space_group": "Pm-3m (221)", "method": "Plane-wave PAW DFT in our DFT code, on a perfect, fully ordered crystal, which may really be disordered, or stable only at another pressure or temperature. The main method, r²SCAN, relaxed it at 0 K within its space group, and searched its primitive cell for a lower electronic or magnetic state. Its Fermi surface is in r²SCAN, PBEsol, LAK (the meta-GGA of Lebeda, Aschebrock and Kümmel), HSE06 and r²SCAN with spin–orbit coupling, all from that structure and any moments, with no further search. Spin–orbit coupling is left out unless it's named. The interpolated bands were cut into sheets at a row of energies, for a thermal mean at 295 K, and Chambers's formula was summed over the electrons' semiclassical orbits on them, without magnetic breakdown. Except in any section on phonons, the scattering isn't calculated. Every state is assumed to have either the same mean free path λ or the same relaxation time, whose size then cancels from the weak-field Hall coefficient. In HSE06 the sheets are the program's coarser ones, since the run with the usual ones failed. The Hall tensors for assumed scattering in HSE06, at 295 K, and any bands' parts of them, come instead from further runs, in which our own code summed the weak-field limit of Chambers's formula over the sheets' triangles, with no orbits. Those sheets were cut at the usual accuracy, though in HSE06 without the program's optional refinement.", "definitions": "The Hall tensor R is that of E = (R B) × J, and is negative for electrons. Its mean is a third of its trace. The Hall density is 1/|eR|, from that mean, and counts the carriers only for a single round pocket. ρλ is the resistivity times an equal path, and its mean is that of the mean conductivity. The Hall mobility is the size of the mean R over the mean resistivity, so in an anisotropic metal it mixes directions. It's left out where the anisotropy is extreme, or puts it above the mobility for every choice of axes. The ballistic conductance is per area of the named plane. x lies along a, y in the plane of a and b, and z at right angles to both.", "tests": "Our tests, as shares of a Hall tensor's largest component (or of 0.5e-10 m³/C, if that is more), for assumed scattering: in the main method, finer meshes and sheets moved about 4,000 metals' tensors at 0 K by a median 0.3%, about one in 100 by over 10%, and the worst by 56%. Our own sum over the triangles stands in for the orbits where the usual sheets failed, where ρλ differs over tenfold between directions, or where the tensors at 0 and 295 K lie very far apart. In PBEsol, VASP with BoltzTraP2 repeated 131 cells of up to 8 atoms within a median 2.5% for equal paths and 5% for equal times, though a tenth were over about 20% off, and the worst 73%. The finer settings moved the mean transverse magnetoresistance at 100 T nm by a median 0.3% of itself and up to 20%, where it's over 0.001%. HSE06's k-mesh is twice as coarse as the others', and neither it nor the phonons' meshes were tested.", "lab_check": "Our Hall coefficients missed their lab check, which was fixed beforehand for equal paths. In 15 nonmagnetic compounds at room temperature, two of them silicides and none an aluminide, the main method's differed from the measured ones by a median 59%, with one sign wrong, and 5 of 14 elements' signs were wrong too. For equal times the compounds' differed by 57%, with no sign wrong. With the phonons' own scattering they differed by 39%, with no sign wrong, in the 14 that gave a value. Most of the measurements are of films or were read off figures, and three doubtful ones were left out. Other studies of three of our worst misses, which we looked for only afterwards, differ from those used by up to tenfold and lie nearer to ours, so these figures may overstate our errors up to twofold.", "series": ["The Ni–Sn system: Hall coefficients", "Crystals in Pm-3m with 1 Sn and 3 X in the primitive cell: Hall coefficients", "Crystals in Pm-3m with 3 Ni and 1 X in the primitive cell: Hall coefficients"], "doubts": ["Some of these results are doubtful; see the notes after them."], "with_the_phonons'_scattering": {"method": "The linearised Boltzmann equation was solved at 295 K, at each functional's own 0 K lattice and without spin–orbit coupling, with harmonic phonons and their couplings from density-functional perturbation theory. It leaves out thermal expansion, anharmonicity, defects and all other scattering. The mean free path is ρλ over the resistivity, averaged over three axes.", "by_method": {"r²SCAN": {"Hall_coefficient_1e-10_m3_C": -20.5, "resistivity_uohm_cm": 35.5, "mean_free_path_nm": 8.53, "Hall_mobility_cm2_V_s": 58.0, "cell_lengths_A": [3.688, 3.688, 3.688]}, "PBEsol": {"Hall_coefficient_1e-10_m3_C": -22.6, "resistivity_uohm_cm": 32.9, "mean_free_path_nm": 9.58, "Hall_mobility_cm2_V_s": 69.0, "cell_lengths_A": [3.677, 3.677, 3.677]}, "RPBE": {"Hall_coefficient_1e-10_m3_C": -31.6, "resistivity_uohm_cm": 38.0, "mean_free_path_nm": 9.36, "Hall_mobility_cm2_V_s": 83.0, "cell_lengths_A": [3.769, 3.769, 3.769]}}, "the_resistivity's_lab_check": "This method missed its lab check. At room temperature the main method differed from the measured phonon-limited resistivities of 10 compounds by a factor of 1.6 on average (7 too low). Studies of one compound can differ by 70%. It differed from 16 less certain values, most of which include defects' resistance, by a factor of 1.9 on average (15 too low)."}, "Hall_coefficient_at_295_K_for_assumed_scattering_1e-10_m3_C": {"r²SCAN": {"equal_mean_free_paths": 3.21, "equal_relaxation_times": -10.4}, "PBEsol": {"equal_mean_free_paths": 5.74, "equal_relaxation_times": -7.57}, "LAK": {"equal_mean_free_paths": 1.18, "equal_relaxation_times": -10.8}, "HSE06": {"equal_mean_free_paths": 15.5, "equal_relaxation_times": 18.3}, "r²SCAN with spin–orbit coupling": {"equal_mean_free_paths": 5.28, "equal_relaxation_times": -7.41}}, "its_mean_for_equal_paths": {"sign": "All 5 methods with a value have it positive, though they share that assumption.", "range_across_methods_1e-10_m3_C": 14.3, "as_percent_of_their_mean_size": 230.0, "equal_times_give_the_opposite_sign_in": ["r²SCAN", "PBEsol", "LAK", "r²SCAN with spin–orbit coupling"]}, "by_band_in_r²SCAN_for_equal_paths": {"about": "The bands near the Fermi level, upwards in energy, but for those with next to no part. Two that a screw axis sticks together on a face of the zone count as one.", "bands": [{"percent_of_the_conductivity": 0.4, "part_of_the_mean_Hall_coefficient_1e-10_m3_C": 0.217}, {"percent_of_the_conductivity": 54.3, "part_of_the_mean_Hall_coefficient_1e-10_m3_C": 10.3}, {"percent_of_the_conductivity": 24.3, "part_of_the_mean_Hall_coefficient_1e-10_m3_C": -3.78}, {"percent_of_the_conductivity": 21.1, "part_of_the_mean_Hall_coefficient_1e-10_m3_C": -3.54}]}, "magnetoresistance": {"about": "The rise of the resistivity in a field, in % and to no finer than 0.001, for equal paths. It depends only on the field times the path. A mean is over fields and currents along x, y and z. These values have no lab check.", "transverse_mean": {"r²SCAN": {"100 T nm": 1.2, "1000 T nm": 40.0}, "PBEsol": {"100 T nm": 1.4, "1000 T nm": 46.0}, "LAK": {"100 T nm": 0.91, "1000 T nm": 34.0}, "HSE06": {"100 T nm": 1.9, "1000 T nm": 85.0}, "r²SCAN with spin–orbit coupling": {"100 T nm": 1.2, "1000 T nm": 45.0}}, "longitudinal_mean": {"r²SCAN": {"100 T nm": 0.29, "1000 T nm": 4.3}, "PBEsol": {"100 T nm": 0.44, "1000 T nm": 6.8}, "LAK": {"100 T nm": 0.17, "1000 T nm": 2.5}, "HSE06": {"100 T nm": 1.4, "1000 T nm": 42.0}, "r²SCAN with spin–orbit coupling": {"100 T nm": 0.49, "1000 T nm": 9.6}}}, "Fermi_surface": {"r²SCAN": {"rho_lambda_1e-16_ohm_m2": 30.4, "mean_speed_1e5_m_s": 1.86, "ballistic_conductance_1e15_S_m2": {"(001)": 0.227, "(110)": 0.251, "(111)": 0.251}}, "PBEsol": {"rho_lambda_1e-16_ohm_m2": 32.2, "mean_speed_1e5_m_s": 1.8, "ballistic_conductance_1e15_S_m2": {"(001)": 0.215, "(110)": 0.237, "(111)": 0.237}}, "LAK": {"rho_lambda_1e-16_ohm_m2": 28.1, "mean_speed_1e5_m_s": 1.86, "ballistic_conductance_1e15_S_m2": {"(001)": 0.246, "(110)": 0.272, "(111)": 0.272}}, "HSE06": {"rho_lambda_1e-16_ohm_m2": 28.4, "mean_speed_1e5_m_s": 4.01, "ballistic_conductance_1e15_S_m2": {"(001)": 0.267, "(110)": 0.265, "(111)": 0.256}}, "r²SCAN with spin–orbit coupling": {"rho_lambda_1e-16_ohm_m2": 29.7, "mean_speed_1e5_m_s": 1.8, "ballistic_conductance_1e15_S_m2": {"(001)": 0.234, "(110)": 0.257, "(111)": 0.255}}}, "at_0_K": {"Hall_coefficient_1e-10_m3_C": {"r²SCAN": {"equal_mean_free_paths": 3.17, "equal_relaxation_times": -12.6}}, "largest_change_of_a_component_with_finer_meshes_and_sheets_in_r²SCAN": {"equal_mean_free_paths": {"1e-10_m3_C": 0.001, "percent_of_the_largest_component": 0.0}, "equal_relaxation_times": {"1e-10_m3_C": 0.007, "percent_of_the_largest_component": 0.1}}}, "copper_calculated_likewise": {"Hall_coefficient_at_295_K_1e-10_m3_C": {"with_the_phonons'_scattering": {"r²SCAN": -0.399, "PBEsol": -0.389, "RPBE": -0.477}, "equal_mean_free_paths": {"r²SCAN": -0.357, "PBEsol": -0.358, "LAK": -0.35, "HSE06": -0.375}, "equal_relaxation_times": {"r²SCAN": -0.452, "PBEsol": -0.453, "LAK": -0.444, "HSE06": -0.472}}, "transverse_magnetoresistance_at_100_T_nm_percent": {"r²SCAN": 0.027, "PBEsol": 0.027, "LAK": 0.027, "HSE06": 0.028}}, "structure_in_r²SCAN": {"conventional_cell": {"lengths_A": [3.688, 3.688, 3.688], "angles_deg": [90.0, 90.0, 90.0]}, "primitive_vectors_A": [[3.688, 0.0, 0.0], [0.0, 3.688, 0.0], [0.0, 0.0, 3.688]], "fractional_sites": [["Ni", 0.0, 0.5, 0.5], ["Ni", 0.5, 0.0, 0.5], ["Ni", 0.5, 0.5, 0.0], ["Sn", 0.0, 0.0, 0.0]]}, "notes_on_the_results": {"doubts": ["In HSE06 the program warned of a possible lower state, with a gap or unpaired spins, though true metals can get that warning too. None was searched for.", "The mean Hall coefficient's sign depends on the scattering: r²SCAN's for equal paths is the opposite of that for equal times and the phonons' own scattering in r²SCAN, PBEsol and RPBE, and so may be wrong.", "In r²SCAN its bands' parts of the mean Hall coefficient for equal paths nearly cancel, so unequal scattering could change even its sign."]}, "run_times": ["r²SCAN relaxation of the crystal, with a search for lower electronic states, in our DFT code (4 atoms): 22 s on 32 vCPUs (AMD EPYC).", "r²SCAN Fermi sheets at 295 K, with their orbits in a magnetic field, in our DFT code (4 atoms): 110 s on 16 vCPUs (AMD EPYC).", "r²SCAN Fermi sheets at 0 K, with their orbits in a magnetic field, in our DFT code, 2 runs (4 atoms): 6 to 23 s each on 16 vCPUs (AMD EPYC, Intel Xeon).", "PBEsol Fermi sheets at 295 K, with their orbits in a magnetic field, in our DFT code (4 atoms): 188 s on 16 vCPUs (Intel Xeon).", "LAK Fermi sheets at 295 K, with their orbits in a magnetic field, in our DFT code (4 atoms): 45 s on 16 vCPUs (AMD EPYC).", "HSE06 Fermi sheets at 295 K, with their orbits in a magnetic field, in our DFT code, in which at least one calculation stopped for want of memory: 18 s on 16 vCPUs (AMD EPYC).", "HSE06 Fermi sheets at 295 K, with their orbits in a magnetic field, in our DFT code (4 atoms): 40 s on 16 vCPUs (AMD EPYC).", "r²SCAN with spin–orbit coupling Fermi sheets at 295 K, with their orbits in a magnetic field, in our DFT code (4 atoms): 59 s on 16 vCPUs (AMD EPYC).", "r²SCAN phonons and their Hall coefficient, in our DFT code (4 atoms): 491 s on 32 vCPUs (AMD EPYC).", "PBEsol relaxation of the crystal, with a search for lower electronic states, in our DFT code (4 atoms): 12 s on 32 vCPUs (AMD EPYC).", "PBEsol phonons and their Hall coefficient, in our DFT code (4 atoms): 744 s on 32 vCPUs (Intel Xeon).", "RPBE relaxation of the crystal, with a search for lower electronic states, in our DFT code (4 atoms): 22 s on 32 vCPUs (AMD EPYC).", "RPBE phonons and their Hall coefficient, in our DFT code (4 atoms): 738 s on 32 vCPUs (Intel Xeon).", "HSE06 Fermi sheets at 295 K, for the sum over their triangles, in our DFT code (4 atoms): 63 s on 16 vCPUs (AMD EPYC)."]}